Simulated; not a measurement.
{"formula": "PbFeIO6", "space_group": "P312", "property": "relaxed structure and formation energy", "method": {"name": "r²SCAN", "program": "dft", "known_error": "On oxides and halides in our tests, it missed measured formation enthalpies by 0.07 eV per atom and volumes by 1% on average. Its competing phases and elements may have used any of our builds. Put on one zero, their energies agreed within 0.13 meV per atom in nine of ten, but about one magnetic run in fifty ended in another state."}, "notes": ["A learned potential took the relaxation's first steps, and DFT finished it. No distortion of lower symmetry was looked for, except any that an order of spins or orbitals brings, so the crystal may be unstable against one.", "The values with spin–orbit coupling rest on a further run, with no atom moved and the spins started along c. All the others leave it out. In our tests on four compounds of Pb, formation energies lay 0.12 eV per atom below measured enthalpies on average without the coupling, and 0.03 below with it.", "The hull is built from a list of measured and predicted phases of these elements, in the same method. Most of those were relaxed by a learned potential and then loosely by DFT, which in a few left the potential's cell as it was.", "In our tests the cohesive energies of 22 transition metals missed by 0.4 eV per atom on average, and a compound carries its elements' errors in proportion.", "Without spin–orbit coupling, which lowers free atoms of Tl, Pb, Bi and Po, the cohesive energy is too high.", "Our list of phases has no other structure of this formula, so none was compared.", "Its gap is called direct or indirect in the zone of the magnetic cell, which is 4 times as large as the crystal's primitive cell and folds its bands.", "r²SCAN can choose the wrong magnetic order, or give one to a crystal that really has none."], "caution": "Some of these results are doubtful; see the notes after them.", "values": {"formation_energy_eV_per_atom": -0.955, "energy_above_hull_meV_per_atom": 0, "cohesive_energy_eV_per_atom": 3.82, "band_gap_eV": 1.32, "gap_is_direct": false, "least_direct_gap_eV": 1.41, "density_g_per_cm3": 6.36, "volume_Å3_per_atom": 14.1, "magnetic_order": "antiferromagnetic", "kind_of_order_is_decided_in_this_method": true, "net_moment_μB_per_formula_unit": 0.0, "formation_energy_with_spin_orbit_eV_per_atom": -0.904, "band_gap_with_spin_orbit_eV": 1.3, "dimensions_of_bonding": 3, "is_polar": false, "nearest_neighbours_Å": {"I–O": 1.89, "Fe–O": 2.02, "Pb–O": 2.55}, "neighbours": {"Pb": "6 O at 2.55 Å [PbO₆ octahedron, angles 85 to 98°]", "Fe": "6 O at 2.02 Å [FeO₆ octahedron, angles 76 to 97°]", "I": "6 O at 1.89 Å [IO₆ octahedron, angles 82 to 97°]", "O": "1 I at 1.89 Å, 1 Fe at 2.02 Å (I–O–Fe 101°) and 1 Pb at 2.55 Å"}, "lowest_mixture_of_other_formulas": [{"formula": "PbFe2O6", "space_group": "P-31m", "share_of_atoms": 0.5, "formation_energy_eV_per_atom": -1.298, "structure_is_from": "OQMD"}, {"formula": "Pb(IO3)2", "space_group": "Pbcn", "share_of_atoms": 0.5, "formation_energy_eV_per_atom": -0.604, "structure_is_from": "the Materials Project"}], "energy_above_that_mixture_meV_per_atom": -4}, "structure": {"cell": {"a": 5.225, "c": 5.367}, "sites": [["Pb", "1a", 0, 0, 0], ["Fe", "1d", "1/3", "2/3", 0.5], ["I", "1f", "2/3", "1/3", 0.5], ["O", "6l", 0.3889, 0.019, 0.7001]], "relaxed_in": "r²SCAN", "before_relaxation": {"source": "a guess, made by putting other elements into another crystal's structure, and relaxing or resizing it with learned potentials", "space_group": "P312", "cell": {"a": 5.144, "c": 5.407}, "sites": [["Pb", "1a", 0, 0, 0], ["Fe", "1d", "1/3", "2/3", 0.5], ["I", "1f", "2/3", "1/3", 0.5], ["O", "6l", 0.3882, 0.0107, 0.6976]]}}, "notes_on_the_results": {"notes": ["Through its 6 O, Pb shares corners with 6 Fe and 6 I. Through its 6 O, Fe shares edges with 3 I, and corners with 6 Pb. Through its 6 O, I shares edges with 3 Fe, and corners with 6 Pb.", "The formation energy is relative to fcc Pb, ferromagnetic bcc Fe, solid I₂ and O₂ molecules.", "The relaxed crystal is itself among the listed phases, one built by analogy with a form of PbCoIO₆.", "Without a U, the gap in r²SCAN of a compound with moments on an open d shell can be several times too narrow."]}, "run_times": {"relaxation_and_ground_state": ["The learned potential PET-OMat, first guess at the structure, which DFT may not use (9 atoms): 7 s on 4 vCPUs (AMD EPYC).", "r²SCAN single point, 10 runs: from 9 s (9 atoms, 150 k-points, light settings) to 33 s (9 atoms, 384 k-points, spin-polarised) on 4 vCPUs (Intel Xeon), summing to 3.3 min.", "r²SCAN single point, 5 runs (spin-polarised): from 10 s (18 atoms, 96 k-points, light settings) to 39 s (36 atoms, 96 k-points) on 16 vCPUs, summing to 2.0 min.", "r²SCAN relaxation, 2 runs (9 atoms): 9 s (150 k-points, spin-polarised, 5 steps) and 23 s (448 k-points, 2 steps) on 16 vCPUs (Intel Xeon).", "r²SCAN relaxation (9 atoms, 150 k-points, 7 steps): 14 s on 4 vCPUs (Intel Xeon).", "r²SCAN single point with band energies, 4 runs (36 atoms, spin-polarised): from 28 s (16 k-points, bands at 13 k-points) to 2.4 min (96 k-points, bands at 39 k-points) on 16 vCPUs (Intel Xeon), summing to 6.2 min.", "r²SCAN+SOC single point with band energies (36 atoms, 16 k-points, bands at 13 k-points): 69 s on 16 vCPUs (Intel Xeon).", "Together these used 2.9 vCPU-hours."]}}